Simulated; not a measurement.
{"material": "amorphous B₀.₈Si₀.₂O₁.₆ on 4H-SiC", "family": "amorphous insulators on GaN and silicon carbide", "design": {"channel": "4H-SiC", "host": "B", "guest": "Si", "share": 0.2, "nitrogen": 0}, "what": "one periodic stack of amorphous B₀.₈Si₀.₂O₁.₆ and 4H-SiC(0001), with two interfaces", "formula": "B36C120H24O84Si129", "method": "Quenched from the melt with the learned potential PET-MAD, and partly relaxed in r²SCAN with the channel's inner planes held. The barriers use this stack's line-up, HSE06 edges for the channel, and dielectric-dependent PBE0 edges for the vibrating glass. The channel is two mirrored halves, whose backs are capped with hydrogen and face each other across a gap.", "check_against_measurements": {"summary": "Barriers for holes were compared with 18 photoemission values from three groups, mostly of simple oxides on GaN. A change of insulator within one group's values was 0.63 eV off, against 1.03 eV for predicting no change, but among the metal oxides alone it was hardly better than predicting no change. Barriers for electrons failed the same check (1.6 eV off, no better than no change), and oxynitrides, the interface's own dipole and the other properties are unchecked.", "properties": {"barrier for holes": {"bar": "missed, with an error in a change of 0.63 eV, where 0.5 was allowed and predicting no change gives 1.03", "least_change_taken_as_resolved": "0.65 eV"}}, "failed": {"barrier for electrons": "an error in a change of 1.63 eV, against a bar of 0.50 and 1.60 for predicting no change"}}, "known_limit": "Against 12 measured cases on GaN and SiC, ten of this method's conduction edges were within about 0.8 eV, as often high as low. MgO's was about 3 eV too low, and that of an oxide of Al and Ti 1.5 eV too high. So a change in the barrier for electrons between insulators was no better than predicting none.", "caveats": ["By our own rule, a cell is partly crystallised if its cations' strongest Bragg peak is over half a perfect crystal's. Glassy ones have 0.15 to 0.4 of it, and some lie between.", "The hybrid's gaps of these glasses can miss those of real films by about 2 eV either way. Silica's is 9.9 eV against a measured 8.9 (Afanas'ev and Stesmans, 2000), and MgO's barriers on GaN are 2.3 eV for holes and 0.1 for electrons, against a measured 1.2 and 2.8 (Supardan and colleagues, 2019)."], "quench_ps": 13.8, "partly_crystallised": false, "strongest_bragg_peak_of_the_cations": 0.27, "barriers_ev": {"electrons": 3.48, "holes": 3.766}, "r2scan_gap_at_one_k_point_ev": 3.1, "largest_force_left_ev_angstrom": 0.055, "structure_from_learned_potential": {"lattice_angstrom": [[9.228, 5.328, 0.0], [-9.228, 5.328, 0.0], [0.0, 0.0, 46.821]], "sites_fractional": [["Si", 0.9967, 0.5018, 0.5833], ["Si", 0.1594, 0.8377, 0.5856], ["Si", 0.0003, 0.9991, 0.5847], ["Si", 0.1596, 0.3324, 0.5851], ["Si", 0.3323, 0.6734, 0.5865], ["Si", 0.3324, 0.1707, 0.5854], ["Si", 0.5012, 0.5034, 0.5856], ["Si", 0.6656, 0.8319, 0.5851], ["Si", 0.4952, 0.995, 0.5864], ["Si", 0.6745, 0.3394, 0.5862], ["Si", 0.829, 0.6684, 0.5838], ["Si", 0.8381, 0.17, 0.5854], ["C", 0.1654, 0.6713, 0.5727], ["C", 0.3315, 0.0017, 0.5727], ["C", 0.1655, 0.1683, 0.5716], ["C", 0.3309, 0.5019, 0.5741], ["C", 0.5, 0.8337, 0.5718], ["C", 0.503, 0.3358, 0.5733], ["C", 0.6637, 0.6672, 0.5703], ["C", 0.8331, 0.0005, 0.5726], ["C", 0.6654, 0.1657, 0.5742], ["C", 0.8322, 0.5035, 0.5705], ["C", 0.9958, 0.833, 0.5706], ["C", 0.9983, 0.3359, 0.5703], ["Si", 0.1667, 0.6679, 0.5318], ["Si", 0.3329, 0.0002, 0.532], ["Si", 0.1663, 0.1668, 0.5315], ["Si", 0.333, 0.5007, 0.5323], ["Si", 0.5, 0.8332, 0.5316], ["Si", 0.5009, 0.3339, 0.5321], ["Si", 0.666, 0.6667, 0.5309], ["Si", 0.8332, 0.9999, 0.5318], ["Si", 0.6662, 0.1663, 0.5324], ["Si", 0.8328, 0.5006, 0.5309], ["Si", 0.9993, 0.833, 0.531], ["Si", 0.9997, 0.3335, 0.5309], ["C", 0.1667, 0.5, 0.5182], ["C", 0.3333, 0.8333, 0.5182], ["C", 0.1667, 1.0, 0.5182], ["C", 0.3333, 0.3333, 0.5182], ["C", 0.5, 0.6667, 0.5182], ["C", 0.5, 0.1667, 0.5182], ["C", 0.6667, 0.5, 0.5182], ["C", 0.8333, 0.8333, 0.5182], ["C", 0.6667, 1.0, 0.5182], ["C", 0.8333, 0.3333, 0.5182], ["C", 0.0, 0.6667, 0.5182], ["C", 0.0, 0.1667, 0.5182], ["Si", 0.1667, 0.5, 0.4777], ["Si", 0.3333, 0.8333, 0.4777], ["Si", 0.1667, 1.0, 0.4777], ["Si", 0.3333, 0.3333, 0.4777], ["Si", 0.5, 0.6667, 0.4777], ["Si", 0.5, 0.1667, 0.4777], ["Si", 0.6667, 0.5, 0.4777], ["Si", 0.8333, 0.8333, 0.4777], ["Si", 0.6667, 1.0, 0.4777], ["Si", 0.8333, 0.3333, 0.4777], ["Si", 0.0, 0.6667, 0.4777], ["Si", 0.0, 0.1667, 0.4777], ["C", 0.1667, 0.6667, 0.4643], ["C", 0.3333, 0.0, 0.4643], ["C", 0.1667, 0.1667, 0.4643], ["C", 0.3333, 0.5, 0.4643], ["C", 0.5, 0.8333, 0.4643], ["C", 0.5, 0.3333, 0.4643], ["C", 0.6667, 0.6667, 0.4643], ["C", 0.8333, 0.0, 0.4643], ["C", 0.6667, 0.1667, 0.4643], ["C", 0.8333, 0.5, 0.4643], ["C", 0.0, 0.8333, 0.4643], ["C", 0.0, 0.3333, 0.4643], ["Si", 0.1667, 0.6667, 0.424], ["Si", 0.3333, 0.0, 0.424], ["Si", 0.1667, 0.1667, 0.424], ["Si", 0.3333, 0.5, 0.424], ["Si", 0.5, 0.8333, 0.424], ["Si", 0.5, 0.3333, 0.424], ["Si", 0.6667, 0.6667, 0.424], ["Si", 0.8333, 0.0, 0.424], ["Si", 0.6667, 0.1667, 0.424], ["Si", 0.8333, 0.5, 0.424], ["Si", 0.0, 0.8333, 0.424], ["Si", 0.0, 0.3333, 0.424], ["C", 1.0, 0.5, 0.4106], ["C", 0.1667, 0.8333, 0.4106], ["C", 0.0, 0.0, 0.4106], ["C", 0.1667, 0.3333, 0.4106], ["C", 0.3333, 0.6667, 0.4106], ["C", 0.3333, 0.1667, 0.4106], ["C", 0.5, 0.5, 0.4106], ["C", 0.6667, 0.8333, 0.4106], ["C", 0.5, 1.0, 0.4106], ["C", 0.6667, 0.3333, 0.4106], ["C", 0.8333, 0.6667, 0.4106], ["C", 0.8333, 0.1667, 0.4106], ["Si", 1.0, 0.5, 0.3702], ["Si", 0.1667, 0.8333, 0.3702], ["Si", 0.0, 0.0, 0.3702], ["Si", 0.1667, 0.3333, 0.3702], ["Si", 0.3333, 0.6667, 0.3702], ["Si", 0.3333, 0.1667, 0.3702], ["Si", 0.5, 0.5, 0.3702], ["Si", 0.6667, 0.8333, 0.3702], ["Si", 0.5, 1.0, 0.3702], ["Si", 0.6667, 0.3333, 0.3702], ["Si", 0.8333, 0.6667, 0.3702], ["Si", 0.8333, 0.1667, 0.3702], ["C", 0.1667, 0.6667, 0.3567], ["C", 0.3333, 0.0, 0.3567], ["C", 0.1667, 0.1667, 0.3567], ["C", 0.3333, 0.5, 0.3567], ["C", 0.5, 0.8333, 0.3567], ["C", 0.5, 0.3333, 0.3567], ["C", 0.6667, 0.6667, 0.3567], ["C", 0.8333, 0.0, 0.3567], ["C", 0.6667, 0.1667, 0.3567], ["C", 0.8333, 0.5, 0.3567], ["C", 0.0, 0.8333, 0.3567], ["C", 0.0, 0.3333, 0.3567], ["H", 0.1667, 0.6667, 0.3339], ["H", 0.3333, 0.0, 0.3339], ["H", 0.1667, 0.1667, 0.3339], ["H", 0.3333, 0.5, 0.3339], ["H", 0.5, 0.8333, 0.3339], ["H", 0.5, 0.3333, 0.3339], ["H", 0.6667, 0.6667, 0.3339], ["H", 0.8333, 0.0, 0.3339], ["H", 0.6667, 0.1667, 0.3339], ["H", 0.8333, 0.5, 0.3339], ["H", 0.0, 0.8333, 0.3339], ["H", 0.0, 0.3333, 0.3339], ["Si", 0.0038, 0.5019, 0.0013], ["Si", 0.1662, 0.8372, 0.9983], ["Si", 0.9927, 0.0009, 0.9989], ["Si", 0.1634, 0.3393, 0.9995], ["Si", 0.3391, 0.6742, 0.0009], ["Si", 0.3325, 0.1694, 0.9983], ["Si", 0.5066, 0.5052, 0.9993], ["Si", 0.6723, 0.8389, 0.0016], ["Si", 0.4978, 0.9963, 0.0011], ["Si", 0.668, 0.331, 0.0005], ["Si", 0.8282, 0.6646, 0.9995], ["Si", 0.8301, 0.172, 0.0013], ["C", 0.1694, 0.6719, 0.0131], ["C", 0.332, 0.0023, 0.0126], ["C", 0.1641, 0.1687, 0.0112], ["C", 0.336, 0.5027, 0.0121], ["C", 0.5042, 0.8353, 0.0149], ["C", 0.5009, 0.3347, 0.0122], ["C", 0.6679, 0.6699, 0.0143], ["C", 0.8342, 0.0066, 0.0143], ["C", 0.6622, 0.1646, 0.0145], ["C", 0.8344, 0.5012, 0.013], ["C", 0.9974, 0.8342, 0.0116], ["C", 0.9987, 0.3348, 0.0149], ["Si", 0.1672, 0.6681, 0.0536], ["Si", 0.3328, 0.0005, 0.0533], ["Si", 0.166, 0.1669, 0.0529], ["Si", 0.334, 0.5005, 0.0533], ["Si", 0.5009, 0.8336, 0.0545], ["Si", 0.5, 0.3332, 0.0533], ["Si", 0.6667, 0.667, 0.0541], ["Si", 0.8338, 0.0015, 0.0542], ["Si", 0.6656, 0.166, 0.0543], ["Si", 0.8335, 0.5004, 0.0536], ["Si", 0.9995, 0.8334, 0.053], ["Si", 0.9998, 0.3333, 0.0544], ["C", 0.1667, 0.5, 0.0671], ["C", 0.3333, 0.8333, 0.0671], ["C", 0.1667, 1.0, 0.0671], ["C", 0.3333, 0.3333, 0.0671], ["C", 0.5, 0.6667, 0.0671], ["C", 0.5, 0.1667, 0.0671], ["C", 0.6667, 0.5, 0.0671], ["C", 0.8333, 0.8333, 0.0671], ["C", 0.6667, 1.0, 0.0671], ["C", 0.8333, 0.3333, 0.0671], ["C", 0.0, 0.6667, 0.0671], ["C", 0.0, 0.1667, 0.0671], ["Si", 0.1667, 0.5, 0.1076], ["Si", 0.3333, 0.8333, 0.1076], ["Si", 0.1667, 1.0, 0.1076], ["Si", 0.3333, 0.3333, 0.1076], ["Si", 0.5, 0.6667, 0.1076], ["Si", 0.5, 0.1667, 0.1076], ["Si", 0.6667, 0.5, 0.1076], ["Si", 0.8333, 0.8333, 0.1076], ["Si", 0.6667, 1.0, 0.1076], ["Si", 0.8333, 0.3333, 0.1076], ["Si", 0.0, 0.6667, 0.1076], ["Si", 0.0, 0.1667, 0.1076], ["C", 0.1667, 0.6667, 0.121], ["C", 0.3333, 0.0, 0.121], ["C", 0.1667, 0.1667, 0.121], ["C", 0.3333, 0.5, 0.121], ["C", 0.5, 0.8333, 0.121], ["C", 0.5, 0.3333, 0.121], ["C", 0.6667, 0.6667, 0.121], ["C", 0.8333, 0.0, 0.121], ["C", 0.6667, 0.1667, 0.121], ["C", 0.8333, 0.5, 0.121], ["C", 0.0, 0.8333, 0.121], ["C", 0.0, 0.3333, 0.121], ["Si", 0.1667, 0.6667, 0.1613], ["Si", 0.3333, 0.0, 0.1613], ["Si", 0.1667, 0.1667, 0.1613], ["Si", 0.3333, 0.5, 0.1613], ["Si", 0.5, 0.8333, 0.1613], ["Si", 0.5, 0.3333, 0.1613], ["Si", 0.6667, 0.6667, 0.1613], ["Si", 0.8333, 0.0, 0.1613], ["Si", 0.6667, 0.1667, 0.1613], ["Si", 0.8333, 0.5, 0.1613], ["Si", 0.0, 0.8333, 0.1613], ["Si", 0.0, 0.3333, 0.1613], ["C", 1.0, 0.5, 0.1747], ["C", 0.1667, 0.8333, 0.1747], ["C", 0.0, 0.0, 0.1747], ["C", 0.1667, 0.3333, 0.1747], ["C", 0.3333, 0.6667, 0.1747], ["C", 0.3333, 0.1667, 0.1747], ["C", 0.5, 0.5, 0.1747], ["C", 0.6667, 0.8333, 0.1747], ["C", 0.5, 1.0, 0.1747], ["C", 0.6667, 0.3333, 0.1747], ["C", 0.8333, 0.6667, 0.1747], ["C", 0.8333, 0.1667, 0.1747], ["Si", 1.0, 0.5, 0.2151], ["Si", 0.1667, 0.8333, 0.2151], ["Si", 0.0, 0.0, 0.2151], ["Si", 0.1667, 0.3333, 0.2151], ["Si", 0.3333, 0.6667, 0.2151], ["Si", 0.3333, 0.1667, 0.2151], ["Si", 0.5, 0.5, 0.2151], ["Si", 0.6667, 0.8333, 0.2151], ["Si", 0.5, 1.0, 0.2151], ["Si", 0.6667, 0.3333, 0.2151], ["Si", 0.8333, 0.6667, 0.2151], ["Si", 0.8333, 0.1667, 0.2151], ["C", 0.1667, 0.6667, 0.2286], ["C", 0.3333, 0.0, 0.2286], ["C", 0.1667, 0.1667, 0.2286], ["C", 0.3333, 0.5, 0.2286], ["C", 0.5, 0.8333, 0.2286], ["C", 0.5, 0.3333, 0.2286], ["C", 0.6667, 0.6667, 0.2286], ["C", 0.8333, 0.0, 0.2286], ["C", 0.6667, 0.1667, 0.2286], ["C", 0.8333, 0.5, 0.2286], ["C", 0.0, 0.8333, 0.2286], ["C", 0.0, 0.3333, 0.2286], ["H", 0.1667, 0.6667, 0.2514], ["H", 0.3333, 0.0, 0.2514], ["H", 0.1667, 0.1667, 0.2514], ["H", 0.3333, 0.5, 0.2514], ["H", 0.5, 0.8333, 0.2514], ["H", 0.5, 0.3333, 0.2514], ["H", 0.6667, 0.6667, 0.2514], ["H", 0.8333, 0.0, 0.2514], ["H", 0.6667, 0.1667, 0.2514], ["H", 0.8333, 0.5, 0.2514], ["H", 0.0, 0.8333, 0.2514], ["H", 0.0, 0.3333, 0.2514], ["B", 0.1837, 0.653, 0.792], ["O", 0.5492, 0.9272, 0.6849], ["B", 0.8234, 0.9264, 0.9508], ["O", 0.0783, 0.5655, 0.7728], ["O", 0.3184, 0.2801, 0.6647], ["B", 0.9165, 0.2022, 0.6835], ["O", 0.8017, 0.0629, 0.6791], ["B", 0.5672, 0.4109, 0.8214], ["O", 0.9498, 0.875, 0.7071], ["O", 0.3298, 0.1748, 0.9637], ["O", 0.1107, 0.4681, 0.9241], ["Si", 0.2271, 0.2374, 0.694], ["O", 0.3743, 0.9799, 0.7045], ["O", 0.4892, 0.9675, 0.9664], ["O", 0.7096, 0.4524, 0.7582], ["B", 0.319, 0.8975, 0.7693], ["O", 0.2307, 0.5925, 0.8122], ["O", 0.6719, 0.1829, 0.6759], ["O", 0.6646, 0.8093, 0.6201], ["O", 0.9122, 0.3338, 0.7556], ["O", 0.2274, 0.0128, 0.9244], ["O", 0.8389, 0.9251, 0.7469], ["B", 0.8904, 0.8458, 0.7337], ["O", 0.8745, 0.7241, 0.7469], ["B", 0.2616, 0.7749, 0.8929], ["O", 0.5983, 0.1099, 0.9073], ["O", 0.6484, 0.1954, 0.7851], ["O", 0.2537, 0.9593, 0.7543], ["B", 0.4696, 0.6222, 0.7624], ["O", 0.452, 0.5796, 0.6902], ["B", 0.7871, 0.4639, 0.6832], ["Si", 0.5917, 0.2989, 0.7713], ["B", 0.3324, 0.336, 0.8449], ["O", 0.7149, 0.3646, 0.6208], ["O", 0.3232, 0.1839, 0.6197], ["O", 0.7156, 0.1241, 0.7358], ["B", 0.722, 0.6272, 0.8947], ["O", 0.5378, 0.5184, 0.9648], ["O", 0.1307, 0.3207, 0.6195], ["B", 0.7862, 0.5087, 0.8518], ["O", 0.2426, 0.3529, 0.8267], ["O", 0.2902, 0.4399, 0.8911], ["O", 0.7135, 0.4796, 0.8265], ["O", 0.2451, 0.3797, 0.71], ["B", 0.852, 0.4474, 0.6331], ["Si", 0.6319, 0.0594, 0.7665], ["O", 0.936, 0.2695, 0.7093], ["O", 0.6857, 0.3196, 0.9658], ["O", 0.4798, 0.8327, 0.9257], ["O", 0.3834, 0.5891, 0.7384], ["O", 0.2925, 0.2592, 0.9199], ["O", 0.8759, 0.4867, 0.6608], ["O", 0.7999, 0.6484, 0.9646], ["O", 0.9775, 0.4936, 0.6178], ["O", 0.6553, 0.9163, 0.8841], ["B", 0.0398, 0.4226, 0.7684], ["O", 0.3817, 0.8955, 0.8821], ["O", 0.3601, 0.7034, 0.9663], ["O", 0.0632, 0.9135, 0.6632], ["O", 0.6642, 0.5777, 0.9212], ["B", 0.0003, 0.2628, 0.6338], ["O", 0.124, 0.3685, 0.7787], ["O", 0.9101, 0.4974, 0.8522], ["B", 0.6711, 0.0546, 0.6802], ["O", 0.1515, 0.3634, 0.9652], ["B", 0.587, 0.2414, 0.6706], ["B", 0.7694, 0.2719, 0.9524], ["Si", 0.1656, 0.4832, 0.8919], ["O", 0.3291, 0.837, 0.6618], ["O", 0.6955, 0.8534, 0.9665], ["B", 0.0202, 0.9673, 0.6856], ["O", 0.8478, 0.5265, 0.7083], ["Si", 0.6679, 0.668, 0.6334], ["O", 0.2821, 0.2431, 0.8681], ["O", 0.2465, 0.7992, 0.7901], ["O", 0.459, 0.1664, 0.6568], ["O", 0.807, 0.3103, 0.9247], ["O", 0.7042, 0.9718, 0.7804], ["O", 0.5097, 0.3317, 0.797], ["O", 0.9578, 0.9899, 0.9641], ["O", 0.8113, 0.6704, 0.619], ["O", 0.018, 0.4932, 0.9667], ["O", 0.7504, 0.76, 0.8852], ["B", 0.3783, 0.8337, 0.635], ["O", 0.0095, 0.9866, 0.6195], ["B", 0.4447, 0.8353, 0.9531], ["Si", 0.768, 0.5688, 0.7328], ["O", 0.7424, 0.5382, 0.8771], ["B", 0.7175, 0.8726, 0.7638], ["B", 0.2863, 0.3085, 0.8934], ["O", 0.7736, 0.2716, 0.8747], ["B", 0.194, 0.8807, 0.935], ["O", 0.61, 0.7317, 0.7626], ["B", 0.3604, 0.5166, 0.7132], ["B", 0.8555, 0.2392, 0.7334], ["B", 0.3687, 0.2136, 0.6473], ["B", 0.9071, 0.3846, 0.8663], ["O", 0.8152, 0.9339, 0.9221], ["O", 0.68, 0.6663, 0.6676], ["O", 0.1845, 0.7776, 0.9163], ["O", 0.1403, 0.8549, 0.6202], ["B", 0.5918, 0.61, 0.6913], ["O", 0.0286, 0.3776, 0.8721], ["O", 0.004, 0.2887, 0.662], ["Si", 0.3521, 0.0727, 0.7294], ["O", 0.2715, 0.1501, 0.7158], ["O", 0.3316, 0.7031, 0.6211], ["O", 0.5253, 0.5236, 0.6205], ["Si", 0.2547, 0.4605, 0.8012], ["B", 0.7279, 0.2313, 0.9018], ["B", 0.0707, 0.918, 0.6343], ["O", 0.4926, 0.2065, 0.7443], ["O", 0.6379, 0.3804, 0.6797], ["B", 0.2815, 0.1479, 0.9358], ["O", 0.2272, 0.6462, 0.8809], ["O", 0.4612, 0.9388, 0.7625], ["B", 0.7373, 0.8685, 0.8977], ["O", 0.4796, 0.4149, 0.8418], ["O", 0.64, 0.5833, 0.7163], ["O", 0.0609, 0.1125, 0.6872], ["O", 0.1661, 0.844, 0.9635], ["O", 0.4727, 0.9627, 0.621], ["B", 0.6678, 0.5815, 0.95], ["Si", 0.5321, 0.9433, 0.8985], ["B", 0.4149, 0.9165, 0.6841], ["O", 0.4143, 0.539, 0.7864], ["O", 0.868, 0.1836, 0.6199], ["O", 0.8195, 0.1898, 0.9663], ["B", 0.0956, 0.4413, 0.9519]]}, "structure_after_r2scan": {"lattice_angstrom": [[9.228, 5.328, 0.0], [-9.228, 5.328, 0.0], [0.0, 0.0, 46.821]], "sites_fractional": [["Si", 0.9985, 0.5, 0.5831], ["Si", 0.1615, 0.8357, 0.5852], ["Si", 0.0024, 0.9972, 0.5849], ["Si", 0.1625, 0.3311, 0.5847], ["Si", 0.3334, 0.6698, 0.5857], ["Si", 0.3355, 0.1686, 0.5858], ["Si", 0.5028, 0.5014, 0.5857], ["Si", 0.6671, 0.8294, 0.5854], ["Si", 0.4959, 0.9919, 0.5862], ["Si", 0.6756, 0.337, 0.5862], ["Si", 0.8308, 0.6662, 0.5836], ["Si", 0.8403, 0.1684, 0.5856], ["C", 0.1667, 0.6693, 0.5724], ["C", 0.3333, 0.0002, 0.5726], ["C", 0.1681, 0.1665, 0.5719], ["C", 0.3329, 0.4999, 0.5737], ["C", 0.502, 0.8316, 0.5716], ["C", 0.5044, 0.3342, 0.5733], ["C", 0.6653, 0.6655, 0.5704], ["C", 0.8345, 0.9987, 0.573], ["C", 0.6668, 0.1636, 0.5744], ["C", 0.8335, 0.5016, 0.5705], ["C", 0.9972, 0.8313, 0.5706], ["C", 0.0001, 0.3344, 0.5703], ["Si", 0.1667, 0.6675, 0.5317], ["Si", 0.3332, 0.0, 0.5319], ["Si", 0.1667, 0.1664, 0.5316], ["Si", 0.3334, 0.5002, 0.5322], ["Si", 0.5006, 0.8329, 0.5316], ["Si", 0.5013, 0.3337, 0.5321], ["Si", 0.6662, 0.6664, 0.531], ["Si", 0.8334, 0.9995, 0.532], ["Si", 0.6664, 0.1658, 0.5325], ["Si", 0.8329, 0.5003, 0.531], ["Si", 0.9993, 0.8327, 0.531], ["Si", 0.9998, 0.3332, 0.5309], ["C", 0.1667, 0.5, 0.5182], ["C", 0.3333, 0.8333, 0.5182], ["C", 0.1667, 1.0, 0.5182], ["C", 0.3333, 0.3333, 0.5182], ["C", 0.5, 0.6667, 0.5182], ["C", 0.5, 0.1667, 0.5182], ["C", 0.6667, 0.5, 0.5182], ["C", 0.8333, 0.8333, 0.5182], ["C", 0.6667, 1.0, 0.5182], ["C", 0.8333, 0.3333, 0.5182], ["C", 0.0, 0.6667, 0.5182], ["C", 0.0, 0.1667, 0.5182], ["Si", 0.1667, 0.5, 0.4777], ["Si", 0.3333, 0.8333, 0.4777], ["Si", 0.1667, 1.0, 0.4777], ["Si", 0.3333, 0.3333, 0.4777], ["Si", 0.5, 0.6667, 0.4777], ["Si", 0.5, 0.1667, 0.4777], ["Si", 0.6667, 0.5, 0.4777], ["Si", 0.8333, 0.8333, 0.4777], ["Si", 0.6667, 1.0, 0.4777], ["Si", 0.8333, 0.3333, 0.4777], ["Si", 0.0, 0.6667, 0.4777], ["Si", 0.0, 0.1667, 0.4777], ["C", 0.1667, 0.6667, 0.4643], ["C", 0.3333, 0.0, 0.4643], ["C", 0.1667, 0.1667, 0.4643], ["C", 0.3333, 0.5, 0.4643], ["C", 0.5, 0.8333, 0.4643], ["C", 0.5, 0.3333, 0.4643], ["C", 0.6667, 0.6667, 0.4643], ["C", 0.8333, 0.0, 0.4643], ["C", 0.6667, 0.1667, 0.4643], ["C", 0.8333, 0.5, 0.4643], ["C", 0.0, 0.8333, 0.4643], ["C", 0.0, 0.3333, 0.4643], ["Si", 0.1667, 0.6667, 0.424], ["Si", 0.3333, 0.0, 0.424], ["Si", 0.1667, 0.1667, 0.424], ["Si", 0.3333, 0.5, 0.424], ["Si", 0.5, 0.8333, 0.424], ["Si", 0.5, 0.3333, 0.424], ["Si", 0.6667, 0.6667, 0.424], ["Si", 0.8333, 0.0, 0.424], ["Si", 0.6667, 0.1667, 0.424], ["Si", 0.8333, 0.5, 0.424], ["Si", 0.0, 0.8333, 0.424], ["Si", 0.0, 0.3333, 0.424], ["C", 1.0, 0.5, 0.4106], ["C", 0.1667, 0.8333, 0.4106], ["C", 0.0, 0.0, 0.4106], ["C", 0.1667, 0.3333, 0.4106], ["C", 0.3333, 0.6667, 0.4106], ["C", 0.3333, 0.1667, 0.4106], ["C", 0.5, 0.5, 0.4106], ["C", 0.6667, 0.8333, 0.4106], ["C", 0.5, 1.0, 0.4106], ["C", 0.6667, 0.3333, 0.4106], ["C", 0.8333, 0.6667, 0.4106], ["C", 0.8333, 0.1667, 0.4106], ["Si", 1.0, 0.5, 0.3702], ["Si", 0.1667, 0.8333, 0.3702], ["Si", 0.0, 0.0, 0.3702], ["Si", 0.1667, 0.3333, 0.3702], ["Si", 0.3333, 0.6667, 0.3702], ["Si", 0.3333, 0.1667, 0.3702], ["Si", 0.5, 0.5, 0.3702], ["Si", 0.6667, 0.8333, 0.3702], ["Si", 0.5, 1.0, 0.3702], ["Si", 0.6667, 0.3333, 0.3702], ["Si", 0.8333, 0.6667, 0.3702], ["Si", 0.8333, 0.1667, 0.3702], ["C", 0.1667, 0.6667, 0.3567], ["C", 0.3333, 0.0, 0.3567], ["C", 0.1667, 0.1667, 0.3567], ["C", 0.3333, 0.5, 0.3567], ["C", 0.5, 0.8333, 0.3567], ["C", 0.5, 0.3333, 0.3567], ["C", 0.6667, 0.6667, 0.3567], ["C", 0.8333, 0.0, 0.3567], ["C", 0.6667, 0.1667, 0.3567], ["C", 0.8333, 0.5, 0.3567], ["C", 0.0, 0.8333, 0.3567], ["C", 0.0, 0.3333, 0.3567], ["H", 0.1667, 0.6667, 0.3339], ["H", 0.3333, 0.0, 0.3339], ["H", 0.1667, 0.1667, 0.3339], ["H", 0.3333, 0.5, 0.3339], ["H", 0.5, 0.8333, 0.3339], ["H", 0.5, 0.3333, 0.3339], ["H", 0.6667, 0.6667, 0.3339], ["H", 0.8333, 0.0, 0.3339], ["H", 0.6667, 0.1667, 0.3339], ["H", 0.8333, 0.5, 0.3339], ["H", 0.0, 0.8333, 0.3339], ["H", 0.0, 0.3333, 0.3339], ["Si", 0.0036, 0.4995, 0.001], ["Si", 0.1653, 0.8335, 0.9986], ["Si", 0.9925, 0.9987, 0.9991], ["Si", 0.1634, 0.3367, 0.9999], ["Si", 0.3384, 0.6715, 0.0009], ["Si", 0.3318, 0.1653, 0.9989], ["Si", 0.5057, 0.5025, 0.9994], ["Si", 0.6717, 0.8364, 0.0016], ["Si", 0.4969, 0.994, 0.0012], ["Si", 0.6673, 0.3289, 0.0005], ["Si", 0.8278, 0.6624, 0.9995], ["Si", 0.8296, 0.1698, 0.0013], ["C", 0.1686, 0.6692, 0.0131], ["C", 0.3312, 0.999, 0.0129], ["C", 0.1641, 0.1666, 0.0113], ["C", 0.3358, 0.5008, 0.0122], ["C", 0.5038, 0.8333, 0.0149], ["C", 0.5001, 0.3322, 0.0123], ["C", 0.6673, 0.6677, 0.0143], ["C", 0.8338, 0.0048, 0.0142], ["C", 0.6615, 0.1626, 0.0145], ["C", 0.8344, 0.4993, 0.0128], ["C", 0.9971, 0.8321, 0.0116], ["C", 0.9982, 0.3326, 0.0148], ["Si", 0.167, 0.6674, 0.0536], ["Si", 0.3328, 0.9997, 0.0534], ["Si", 0.1657, 0.1664, 0.0529], ["Si", 0.3342, 0.5003, 0.0533], ["Si", 0.501, 0.8333, 0.0544], ["Si", 0.5, 0.3329, 0.0532], ["Si", 0.6666, 0.6667, 0.054], ["Si", 0.8336, 0.0013, 0.0541], ["Si", 0.6654, 0.1655, 0.0542], ["Si", 0.8337, 0.5, 0.0535], ["Si", 0.9993, 0.8329, 0.053], ["Si", 0.9995, 0.3328, 0.0543], ["C", 0.1667, 0.5, 0.0671], ["C", 0.3333, 0.8333, 0.0671], ["C", 0.1667, 1.0, 0.0671], ["C", 0.3333, 0.3333, 0.0671], ["C", 0.5, 0.6667, 0.0671], ["C", 0.5, 0.1667, 0.0671], ["C", 0.6667, 0.5, 0.0671], ["C", 0.8333, 0.8333, 0.0671], ["C", 0.6667, 1.0, 0.0671], ["C", 0.8333, 0.3333, 0.0671], ["C", 0.0, 0.6667, 0.0671], ["C", 0.0, 0.1667, 0.0671], ["Si", 0.1667, 0.5, 0.1076], ["Si", 0.3333, 0.8333, 0.1076], ["Si", 0.1667, 1.0, 0.1076], ["Si", 0.3333, 0.3333, 0.1076], ["Si", 0.5, 0.6667, 0.1076], ["Si", 0.5, 0.1667, 0.1076], ["Si", 0.6667, 0.5, 0.1076], ["Si", 0.8333, 0.8333, 0.1076], ["Si", 0.6667, 1.0, 0.1076], ["Si", 0.8333, 0.3333, 0.1076], ["Si", 0.0, 0.6667, 0.1076], ["Si", 0.0, 0.1667, 0.1076], ["C", 0.1667, 0.6667, 0.121], ["C", 0.3333, 0.0, 0.121], ["C", 0.1667, 0.1667, 0.121], ["C", 0.3333, 0.5, 0.121], ["C", 0.5, 0.8333, 0.121], ["C", 0.5, 0.3333, 0.121], ["C", 0.6667, 0.6667, 0.121], ["C", 0.8333, 0.0, 0.121], ["C", 0.6667, 0.1667, 0.121], ["C", 0.8333, 0.5, 0.121], ["C", 0.0, 0.8333, 0.121], ["C", 0.0, 0.3333, 0.121], ["Si", 0.1667, 0.6667, 0.1613], ["Si", 0.3333, 0.0, 0.1613], ["Si", 0.1667, 0.1667, 0.1613], ["Si", 0.3333, 0.5, 0.1613], ["Si", 0.5, 0.8333, 0.1613], ["Si", 0.5, 0.3333, 0.1613], ["Si", 0.6667, 0.6667, 0.1613], ["Si", 0.8333, 0.0, 0.1613], ["Si", 0.6667, 0.1667, 0.1613], ["Si", 0.8333, 0.5, 0.1613], ["Si", 0.0, 0.8333, 0.1613], ["Si", 0.0, 0.3333, 0.1613], ["C", 1.0, 0.5, 0.1747], ["C", 0.1667, 0.8333, 0.1747], ["C", 0.0, 0.0, 0.1747], ["C", 0.1667, 0.3333, 0.1747], ["C", 0.3333, 0.6667, 0.1747], ["C", 0.3333, 0.1667, 0.1747], ["C", 0.5, 0.5, 0.1747], ["C", 0.6667, 0.8333, 0.1747], ["C", 0.5, 1.0, 0.1747], ["C", 0.6667, 0.3333, 0.1747], ["C", 0.8333, 0.6667, 0.1747], ["C", 0.8333, 0.1667, 0.1747], ["Si", 1.0, 0.5, 0.2151], ["Si", 0.1667, 0.8333, 0.2151], ["Si", 0.0, 0.0, 0.2151], ["Si", 0.1667, 0.3333, 0.2151], ["Si", 0.3333, 0.6667, 0.2151], ["Si", 0.3333, 0.1667, 0.2151], ["Si", 0.5, 0.5, 0.2151], ["Si", 0.6667, 0.8333, 0.2151], ["Si", 0.5, 1.0, 0.2151], ["Si", 0.6667, 0.3333, 0.2151], ["Si", 0.8333, 0.6667, 0.2151], ["Si", 0.8333, 0.1667, 0.2151], ["C", 0.1667, 0.6667, 0.2286], ["C", 0.3333, 0.0, 0.2286], ["C", 0.1667, 0.1667, 0.2286], ["C", 0.3333, 0.5, 0.2286], ["C", 0.5, 0.8333, 0.2286], ["C", 0.5, 0.3333, 0.2286], ["C", 0.6667, 0.6667, 0.2286], ["C", 0.8333, 0.0, 0.2286], ["C", 0.6667, 0.1667, 0.2286], ["C", 0.8333, 0.5, 0.2286], ["C", 0.0, 0.8333, 0.2286], ["C", 0.0, 0.3333, 0.2286], ["H", 0.1667, 0.6667, 0.2514], ["H", 0.3333, 0.0, 0.2514], ["H", 0.1667, 0.1667, 0.2514], ["H", 0.3333, 0.5, 0.2514], ["H", 0.5, 0.8333, 0.2514], ["H", 0.5, 0.3333, 0.2514], ["H", 0.6667, 0.6667, 0.2514], ["H", 0.8333, 0.0, 0.2514], ["H", 0.6667, 0.1667, 0.2514], ["H", 0.8333, 0.5, 0.2514], ["H", 0.0, 0.8333, 0.2514], ["H", 0.0, 0.3333, 0.2514], ["B", 0.2006, 0.6061, 0.7904], ["O", 0.5599, 0.8971, 0.6825], ["B", 0.8238, 0.9218, 0.951], ["O", 0.0986, 0.5106, 0.7714], ["O", 0.3174, 0.2552, 0.6665], ["B", 0.9268, 0.178, 0.6832], ["O", 0.8126, 0.04, 0.6777], ["B", 0.5713, 0.3574, 0.8223], ["O", 0.9671, 0.8466, 0.7086], ["O", 0.3292, 0.1594, 0.9644], ["O", 0.1033, 0.4491, 0.9238], ["Si", 0.2389, 0.2101, 0.6972], ["O", 0.3945, 0.947, 0.7065], ["O", 0.4882, 0.9636, 0.9664], ["O", 0.7235, 0.4242, 0.7591], ["B", 0.3364, 0.8606, 0.7694], ["O", 0.2508, 0.5545, 0.8118], ["O", 0.6744, 0.1529, 0.6751], ["O", 0.6669, 0.8047, 0.6206], ["O", 0.9373, 0.268, 0.7584], ["O", 0.2226, 0.9996, 0.9249], ["O", 0.8665, 0.8936, 0.7504], ["B", 0.9158, 0.8156, 0.7359], ["O", 0.9052, 0.6938, 0.7481], ["B", 0.2625, 0.76, 0.8935], ["O", 0.5931, 0.1022, 0.9059], ["O", 0.6696, 0.1642, 0.7845], ["O", 0.2771, 0.9326, 0.7559], ["B", 0.5039, 0.5886, 0.7675], ["O", 0.4688, 0.5503, 0.6942], ["B", 0.7957, 0.4328, 0.6845], ["Si", 0.6099, 0.2659, 0.7712], ["B", 0.3376, 0.2846, 0.8483], ["O", 0.7163, 0.3597, 0.6209], ["O", 0.3338, 0.178, 0.6203], ["O", 0.7297, 0.0818, 0.7361], ["B", 0.7182, 0.6158, 0.8948], ["O", 0.537, 0.5139, 0.9647], ["O", 0.1368, 0.3183, 0.6191], ["B", 0.7871, 0.4943, 0.8526], ["O", 0.2621, 0.3204, 0.8299], ["O", 0.2841, 0.4167, 0.8907], ["O", 0.7162, 0.4482, 0.827], ["O", 0.2671, 0.3507, 0.7154], ["B", 0.854, 0.4376, 0.633], ["Si", 0.6507, 0.0234, 0.7673], ["O", 0.9434, 0.2424, 0.7092], ["O", 0.6842, 0.3171, 0.9658], ["O", 0.4839, 0.8296, 0.926], ["O", 0.4178, 0.5576, 0.7436], ["O", 0.2711, 0.2425, 0.9233], ["O", 0.8802, 0.4643, 0.6612], ["O", 0.7991, 0.6453, 0.9646], ["O", 0.9794, 0.4914, 0.6176], ["O", 0.6574, 0.9114, 0.8842], ["B", 0.0667, 0.3686, 0.7691], ["O", 0.3799, 0.8807, 0.8819], ["O", 0.3611, 0.6997, 0.9663], ["O", 0.0622, 0.9011, 0.663], ["O", 0.6649, 0.5637, 0.9214], ["B", 0.008, 0.2541, 0.6337], ["O", 0.1595, 0.3261, 0.7798], ["O", 0.9173, 0.4952, 0.8548], ["B", 0.6799, 0.0273, 0.6785], ["O", 0.1508, 0.358, 0.9656], ["B", 0.5912, 0.2151, 0.6712], ["B", 0.7657, 0.2671, 0.9524], ["Si", 0.1642, 0.4659, 0.892], ["O", 0.3356, 0.8236, 0.6616], ["O", 0.6955, 0.8503, 0.9665], ["B", 0.0284, 0.9462, 0.6877], ["O", 0.8607, 0.486, 0.7099], ["Si", 0.6712, 0.6632, 0.6337], ["O", 0.2765, 0.2077, 0.873], ["O", 0.2544, 0.7504, 0.7873], ["O", 0.462, 0.1473, 0.6577], ["O", 0.7997, 0.3013, 0.9243], ["O", 0.7248, 0.9402, 0.7823], ["O", 0.5204, 0.2866, 0.7969], ["O", 0.9581, 0.9866, 0.9643], ["O", 0.8143, 0.6671, 0.6189], ["O", 0.0185, 0.4888, 0.9663], ["O", 0.7435, 0.7481, 0.8859], ["B", 0.3808, 0.8236, 0.6343], ["O", 0.0131, 0.9831, 0.6198], ["B", 0.4464, 0.8319, 0.9533], ["Si", 0.7903, 0.5417, 0.7338], ["O", 0.7362, 0.5302, 0.8758], ["B", 0.7452, 0.8412, 0.7672], ["B", 0.2742, 0.2846, 0.8959], ["O", 0.7745, 0.2633, 0.8744], ["B", 0.1919, 0.8677, 0.9353], ["O", 0.6439, 0.6978, 0.7679], ["B", 0.3854, 0.4866, 0.718], ["B", 0.8707, 0.1954, 0.7342], ["B", 0.3733, 0.1969, 0.6483], ["B", 0.91, 0.3759, 0.8669], ["O", 0.816, 0.9263, 0.9222], ["O", 0.6863, 0.6563, 0.6677], ["O", 0.1865, 0.7656, 0.9168], ["O", 0.1432, 0.8508, 0.6199], ["B", 0.6121, 0.5938, 0.6927], ["O", 0.029, 0.3632, 0.8716], ["O", 0.017, 0.2662, 0.6623], ["Si", 0.3707, 0.0425, 0.7301], ["O", 0.2879, 0.1151, 0.7156], ["O", 0.3338, 0.6938, 0.6204], ["O", 0.528, 0.5204, 0.6206], ["Si", 0.2817, 0.4238, 0.8034], ["B", 0.724, 0.2229, 0.9013], ["B", 0.0717, 0.9111, 0.6341], ["O", 0.5136, 0.1778, 0.7437], ["O", 0.6459, 0.3522, 0.6818], ["B", 0.2724, 0.1319, 0.9374], ["O", 0.231, 0.631, 0.882], ["O", 0.4799, 0.9029, 0.7643], ["B", 0.7365, 0.8605, 0.8981], ["O", 0.4795, 0.3284, 0.8446], ["O", 0.6762, 0.5743, 0.7163], ["O", 0.0691, 0.0901, 0.6923], ["O", 0.1627, 0.8324, 0.9637], ["O", 0.4708, 0.9544, 0.6206], ["B", 0.6672, 0.5746, 0.9502], ["Si", 0.5317, 0.9353, 0.8982], ["B", 0.427, 0.8898, 0.6838], ["O", 0.4473, 0.5044, 0.7913], ["O", 0.874, 0.1832, 0.6201], ["O", 0.8177, 0.1868, 0.9662], ["B", 0.0929, 0.4321, 0.9519]]}, "definitions": "The barrier for holes is the channel's valence edge less the insulator's, and that for electrons is the insulator's conduction edge less the channel's. By our own rule, the glass's valence edge passes over one filled level for every 20 anions, which in oxides usually puts it 0.2 to 0.7 eV under the highest, and with nitrogen can put it further. Its conduction edge passes over up to as many empty levels that are spread over fewer than ten atoms.", "run_times": ["r²SCAN and HSE06 on the channel's crystal (8 atoms): 8 s on 16 vCPUs (Intel Xeon).", "melt, quench and vibrations of the glass with PET-MAD, 6 runs (130 atoms): 3,027 to 3,882 s each on 4 vCPUs (AMD EPYC).", "r²SCAN relaxation of the glass in the DFT code, 6 runs (130 atoms): 197 to 810 s each on 16 vCPUs (AMD EPYC, Intel Xeon).", "levels of the glass in the DFT code, once with HSE06 and twice with dielectric-dependent PBE0, 6 runs (130 atoms): 247 to 446 s each on 16 vCPUs (AMD EPYC).", "melt and quench of the insulator on the channel with PET-MAD, 10 runs (297 atoms): 1,254 to 2,133 s each on 16 vCPUs (AMD EPYC, Intel Xeon).", "r²SCAN relaxation of the stack in the DFT code, 10 runs (393 atoms): 290 to 465 s each on 16 vCPUs (Intel Xeon)."]}